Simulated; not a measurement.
{"formula": "Sr2Au3Ga5", "space_group": "Ibam", "property": "Mössbauer parameters", "of": {"nucleus": "197Au"}, "method": {"name": "r²SCAN", "program": "dft", "known_error": "Those of linear gold(I) were 11 to 38% too small, and those of square-planar gold(III) up to 1.9 mm/s off, most of all where the measured one is near zero."}, "notes": ["Spin–orbit coupling is left out, which can move the gradients at and beside Au. In our tests it moved some heavy elements' by next to nothing, and Bi's in Bi₂Se₃ by over half.", "The line was fitted to shifts from −1.47 to +2.45 mm/s, so one outside that range may be further off."], "caution": "Some of these results are doubtful; see the notes after them.", "values": {"sites": {"Au1": {"isomer_shift_mm_per_s": null, "quadrupole_splitting_mm_per_s": -0.29, "Vzz_1e21_V_per_m2": -2.69, "asymmetry": 0.41, "Vzz_axis": "along c"}, "Au2": {"isomer_shift_mm_per_s": null, "quadrupole_splitting_mm_per_s": -0.47, "Vzz_1e21_V_per_m2": -4.19, "asymmetry": 0.58, "Vzz_axis": "at 34° to its shortest bond (to Ga)"}}}, "structure": {"cell": {"a": 10.784, "b": 12.499, "c": 6.275}, "sites": [["Sr", "8j", 0.2451, 0.3744, 0], ["Au", "4a", 0, 0, 0.25], ["Au", "8j", 0.1258, 0.6281, 0], ["Ga", "4b", 0.5, 0, 0.25], ["Ga", "8g", 0, 0.2426, 0.25], ["Ga", "8j", 0.1361, 0.1224, 0]], "relaxed_in": "r²SCAN", "starting_structure": "a calculated one from the Alexandria database"}, "ground_state": {"method": "r²SCAN", "program": "dft", "energy_above_hull_meV_per_atom": 0, "magnetic_order": "none"}, "notes_on_the_results": {"notes": ["The parameters are for atoms at rest. Velocities are for the γ ray of 77.3 keV. The splitting has the sign of eQVzz, for the ground level's tabulated quadrupole moment Q of +547 mb (Stone, IAEA, INDC(NDS)-0833, 2021). A site's number counts its element's sites in the structure's order.", "At Au1 the isomer shift comes out as +2.91 mm/s.", "At Au1, a coarser mesh of k-points changes the quadrupole splitting by 0.03 mm/s.", "At Au2 the isomer shift comes out as +4.58 mm/s.", "At Au2, a coarser mesh of k-points changes the quadrupole splitting by 0.05 mm/s.", "By Löwdin's projections in the DFT code, Au1's d orbitals hold 9.59 electrons, and dxy + dx²−y² − (dxz + dyz)/2 − dz² is −0.02, with z along the axis of Vzz; Au2's d orbitals hold 9.55 electrons, and dxy + dx²−y² − (dxz + dyz)/2 − dz² is 0.00, with z along the axis of Vzz. These counts move charge from anions to cations, so they compare only between sites with like neighbours, and to about 0.03 electron. A positive imbalance makes Vzz more positive, but uneven p orbitals, which aren't counted, often outweigh it.", "The isomer shift is against a source in Pt, from the density at the nucleus by a straight line that is fitted to the measured shifts of 12 sites. It misses those by nearly a fifth of their range, so the shift isn't given as a value."]}, "run_times": {"this_property": ["r²SCAN single point with electric field gradients (20 atoms, 500 k-points): 35 s on 16 vCPUs (Intel Xeon).", "r²SCAN single point with electric field gradients on a coarser k-mesh as a check (20 atoms, 256 k-points): 1.9 min on 4 vCPUs (Intel Xeon).", "r²SCAN single point (20 atoms, 256 k-points): 16 s on 16 vCPUs (AMD EPYC).", "Together these used 21 vCPU-minutes."]}}